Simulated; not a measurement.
{"formula": "La6Zn3Al", "space_group": "P2_1/m", "property": "Bader charges", "method": {"name": "r²SCAN, with Bader's analysis of the density", "program": "our DFT code", "known_error": "In our tests on over 100 crystals, our DFT code's and VASP's mean charges of an element differed by 0.01 e in the median, and by about 0.3 e at most, in perchlorates, where our DFT code's match a calculation with all the electrons."}, "notes": ["Sites are numbered by element in the order of the structure's list, and are given only where an element's atoms differ by 0.05 e or more.", "A Bader charge is not an oxidation state: in a salt it's usually smaller, and in an alloy it also counts how the atoms share the space.", "Our own script averages the atoms' charges, and gives any maximum of the density on a bond between two like atoms of a non-metal or metalloid to those atoms.", "Electrons between the atoms, as in an electride, count as an atom's unless the density has a maximum there."], "structure": {"cell": {"a": 9.536, "b": 5.256, "c": 11.76, "beta": 105.5}, "sites": [["La", "2e", 0.0128, 0.25, 0.4079], ["La", "2e", 0.2311, 0.25, 0.993], ["La", "2e", 0.3851, 0.25, 0.3479], ["La", "2e", 0.3934, 0.25, 0.6141], ["La", "2e", 0.653, 0.25, 0.1698], ["La", "2e", 0.8553, 0.25, 0.8197], ["Zn", "2e", 0.1248, 0.25, 0.7187], ["Zn", "2e", 0.7318, 0.25, 0.5329], ["Zn", "2e", 0.9671, 0.25, 0.1267], ["Al", "2e", 0.5506, 0.25, 0.8863]], "relaxed_in": "r²SCAN", "starting_structure": "a calculated one from the Alexandria database"}, "values": {"mean_charges_e": {"La": 0.88, "Zn": -1.25, "Al": -1.51}, "charges_of_unlike_sites_e": {"La1": 1.05, "La2": 1.04, "La3": 0.56, "La4": 0.66, "La5": 0.97, "La6": 0.96, "Zn1": -1.14, "Zn2": -1.37, "Zn3": -1.24}, "mean_basin_volumes_Å3": {"La": 27.5, "Zn": 28.4, "Al": 33.8}}, "ground_state": {"method": "r²SCAN", "program": "our DFT code", "energy_above_hull_meV_per_atom": 33, "magnetic_order": "none"}, "run_times": {"this_property": ["Our DFT code, r²SCAN single point with Bader charges (20 atoms, 168 k-points): 34 s on 16 vCPUs (AMD EPYC)."]}}